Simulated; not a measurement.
{"formula": "Pd5Pt2", "space_group": "C2/m", "property": "electric field gradients and quadrupole couplings", "method": {"name": "r²SCAN", "program": "our DFT code", "known_error": "These runs use our DFT code's usual PAW data, as the ground state did."}, "notes": ["The gradients are for atoms at rest. Vzz is the tensor's principal value of largest size. A coupling is the size of eQVzz/h, for the isotope's tabulated quadrupole moment Q (Stone, IAEA, INDC(NDS)-0833, 2021). A site's number counts its element's sites in the structure's order.", "Spin–orbit coupling is left out, which can move the gradients at and beside Pt. In our tests it moved some heavy elements' by next to nothing, and Bi's in Bi₂Se₃ by over half.", "We haven't compared a gradient at Pt with measurement, so the known error doesn't cover it.", "The gradients are those of the magnetic state, whose order, uneven filling of the orbitals or slight distortion can give a site a gradient or an asymmetry that the structure's symmetry forbids. Where it makes a site's atoms differ, the largest is given. An NQR line leaves out the hyperfine field of that order, which would split it.", "The remaining notes are on the crystal's structure and ground state.", "The magnetic orders were compared without spin–orbit coupling, which is strong on Pt, and can change which is lowest."], "caution": "Some of these results are doubtful; see the notes after them.", "structure": {"cell": {"a": 8.772, "b": 3.915, "c": 6.194, "beta": 98.08}, "sites": [["Pd", "2a", 0, 0, 0], ["Pd", "4i", 0.144, 0, 0.4278], ["Pd", "4i", 0.4295, 0, 0.2861], ["Pt", "4i", 0.2847, 0, 0.858]], "relaxed_in": "r²SCAN", "starting_structure": "a calculated one from the Alexandria database"}, "values": {"sites": {"Pd1": {"Vzz_1e21_V_per_m2": 1.11, "asymmetry": 0.73, "isotope": "105Pd", "quadrupole_coupling_size_MHz": 17.7, "highest_NQR_line_MHz": 4.9}, "Pd2": {"Vzz_1e21_V_per_m2": -0.59, "asymmetry": 0.72, "isotope": "105Pd", "quadrupole_coupling_size_MHz": 9.48, "highest_NQR_line_MHz": 2.63}, "Pd3": {"Vzz_1e21_V_per_m2": 0.64, "asymmetry": 0.02, "isotope": "105Pd", "quadrupole_coupling_size_MHz": 10.3, "highest_NQR_line_MHz": 3.08}, "Pt": {"Vzz_1e21_V_per_m2": -0.57, "asymmetry": 0.03, "Vzz_axis": "at 86° to its shortest bond (to Pt)"}}}, "ground_state": {"method": "r²SCAN", "program": "our DFT code", "energy_above_hull_meV_per_atom": 8, "magnetic_order": "ferromagnetic"}, "notes_on_the_results": {"notes": ["At Pt, a coarser mesh of k-points changes the gradient by 8%.", "By Löwdin's projections in our DFT code, Pt's d orbitals hold 8.95 electrons, and dxy + dx²−y² − (dxz + dyz)/2 − dz² is −0.04, with z along the axis of Vzz. These counts move charge from anions to cations, so they compare only between sites with like neighbours, and to about 0.03 electron. A positive imbalance makes Vzz more positive, but uneven p orbitals, which aren't counted, often outweigh it.", "The gradient at Pd1, Pd2, Pd3 and Pt is what is left of large parts that cancel. In our repeats of gradients over 0.3 × 10²¹ V/m² that passed our other checks, our DFT code's and VASP's sizes differed by over a quarter at 3 of 36 sites of Pd.", "At Pd1, Pd2 and Pd3, a coarser mesh of k-points may change the gradient by up to a quarter, or by 0.04 × 10²¹ V/m² where it is small.", "The remaining notes are on the crystal's structure and ground state.", "DFT often gives a metal weak moments that the real one lacks, so this one's may not be real.", "Spin–orbit coupling takes the ground state's largest spin moment from 0.48 to 0.19 μB."]}, "run_times": {"this_property": ["Our DFT code, r²SCAN single point with electric field gradients (7 atoms, 4,032 k-points, spin-polarised): 2.0 min on 16 vCPUs (Intel Xeon).", "Our DFT code, r²SCAN single point with electric field gradients on a coarser k-mesh as a check (7 atoms, 1,944 k-points, spin-polarised): 2.2 min on 16 vCPUs (Intel Xeon).", "Our DFT code, r²SCAN single point (7 atoms, 864 k-points, spin-polarised): 46 s on 16 vCPUs (AMD EPYC).", "Together these used 80 vCPU-minutes."]}}